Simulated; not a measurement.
{"film": "amorphous In–Ga–Zn oxide (In:Ga:Zn = 2:3:1)", "defect": "one H in an oxygen vacancy", "method": "Plane-wave PAW DFT in VASP 6.6.1, with the potentials In_d, Ga_d_GW, Zn, O and H, at 450 eV, in a periodic amorphous cell of about 72 metal atoms, made self-consistent at the one k-point (¼, ¼, ¼). Each run begins with a rough one in PBEsol, which in a charged cell gives a BRMIX warning, as it starts from neutral atoms. Every run is a single point at a structure that r²SCAN relaxed in our DFT code, in a cell that a learned potential had quenched. A defect's structure is a minimum from a search about one site. It needn't be the lowest there, nor its charge the stable one. The cell has one defect for about 100 O, and a uniform background cancels any charge. Its O are matched to the perfect film's by the least movement, which also names any vacant site, and a distance from the defect is from the nearest of that site and its H. r²SCAN and LAK are meta-GGAs, and HSE06 is a screened hybrid. A shift is a core electron's binding energy, as XPS sees it, less its element's mean in the perfect cell. An initial-state shift has no hole, and is that of the depth of r²SCAN's 1s level, for the metals too. A shift with the hole comes from the cost in total energy of taking an electron from one atom's O 1s, In 3d, Ga 2p or Zn 2p shell and out of the cell, while the valence electrons relax, without spin, and the atoms and the other core electrons are held. That cost less the 1s level's depth is set against its mean over eight O, or two atoms of that metal, drawn at random from the perfect cell, and the difference is added to the initial-state shift. A defect's cell is aligned with the perfect one on the levels of the half of the atoms that lie furthest from the defect. The atoms described are any hydroxyl's O, the nearest metal to any H on metal and, where electrons are trapped, the nearby metal or pair of metals whose spheres gain most s electrons in r²SCAN. Beside an H, those must also match the metals that hold the electrons in our DFT code. If that leaves no O or no metal, the most changed one is added, which is that within 4 Å whose 1s level the defect moves most, up or down. In, Ga and Zn count as bonded to O within 2.65, 2.35 and 2.5 Å, and to H within 2.45, 2.2 and 2.25, and H to O within 1.3. Sites with no such form, which can be most of them, give no value. Two sites that lead to one form count once, and a quantity is over those that have it in all its methods.", "film's_making": "The film is modelled by 8 cubic, periodic and stoichiometric cells of 174 atoms, with no surface and no hydrogen of their own. A learned potential cooled each from a melt, at 10 K/ps from 1,900 to 700 K, at no pressure. r²SCAN relaxed the cells to zero pressure, though a cube keeps a shear stress of about 1 GPa, and aged them: it put a vacancy (neutral, and +2) or a proton at each O, or a hydride beside each metal atom, relaxed, undid that and relaxed again, and kept any form that was over 0.04 eV lower with no O–O or metal–metal bond. A wider search can still find lower ones. A sputtered or ALD film isn't made so, and its structure may differ.", "known_errors": "An initial-state shift can have the wrong sign beside a defect: in our first 450 or so defects, r²SCAN's hole added 0.4 to 1.0 eV at a hydroxyl, and took 0.3 to 1.0 eV from a metal with trapped electrons, 0.2 ± 0.1 from a hydride's metal and 0.1 ± 0.2 from an O beside a vacancy. Beside a charged defect that was alone, with no free carriers, the shifts would be roughly 0.2 eV higher for each positive charge and lower for each negative one, which can be 100% of them, and that isn't added. The few drawn atoms leave the zero of the shifts with a hole unsure by about 0.04 eV, or 8% of a shift of 0.5 eV. In five defects' cells, a cutoff of 600 eV or four k-points moved r²SCAN's shifts by at most 0.01 eV, or 2% of their mean size. Between gases, such shifts were within about 5% of those of PySCF with all electrons, though each metal had only two or three gases. No larger cell was tried, and no second code has repeated a film.", "lab_check": "Against hydroxyls' measured O 1s shifts in eight crystalline hydroxides and oxyhydroxides, r²SCAN's were 14% (0.16 eV) off on average, mostly too small, which passes our bar of 25%. LAK's and HSE06's were 12% off. In amorphous InGaZnO₄, ZnGa₂O₄ and ZnAl₂O₄, seven separations of O 1s from a metal's line, less the same in that metal's own oxide, were 92% (0.23 eV) off in r²SCAN, which misses that bar, though the sources themselves scatter by 0.1 to 0.3 eV. The shifts of metal–metal bonds in GaSe and InSe had the right sign and were 33% too small, but are too few for a test. No shift at a vacancy or a hydride was checked.", "summary_of": "XPS shifts", "density_g/cm³": 5.81, "cells": 8, "the Ga 2p shift of a metal with a share of the trapped electrons at charge −1 (with two electrons trapped on metals), with the hole, in eV": {"values": 24, "how_many_of_those_are_of_a_form_that": {"is shallow in r²SCAN, and may ionise in a larger cell": 10, "lies over another that a wider search found at its site": 13, "is of a sort that in HSE06 is almost never as stable as charge +1, except in Ga-rich films with no In": 24, "leaves a lasting rearrangement of the film": 2, "relaxes to another structure in HSE06": 1}, "mean": {"r²SCAN": -0.56, "LAK": -0.6, "HSE06": -0.6}, "standard_deviation": {"r²SCAN": 0.28, "LAK": 0.29, "HSE06": 0.31}, "least": {"r²SCAN": -0.98, "LAK": -1.01, "HSE06": -1.07}, "most": {"r²SCAN": 0.02, "LAK": 0.02, "HSE06": 0.0}}, "the Ga 2p shift of the nearest metal to an H on metal at charge +1, with the hole, in eV": {"values": 20, "how_many_of_those_are_of_a_form_that": {"leaves a lasting rearrangement of the film": 7}, "mean": {"r²SCAN": 0.12, "LAK": 0.12, "HSE06": 0.12}, "standard_deviation": {"r²SCAN": 0.28, "LAK": 0.29, "HSE06": 0.3}, "least": {"r²SCAN": -0.56, "LAK": -0.6, "HSE06": -0.6}, "most": {"r²SCAN": 0.67, "LAK": 0.66, "HSE06": 0.68}, "mean_by_the_atom's_neighbours,_or_for_a_hydroxyl's_H_by_its_O's": {"3 O and 1 H (13 values)": {"r²SCAN": 0.13, "LAK": 0.12, "HSE06": 0.14}, "4 O and 1 H (7 values)": {"r²SCAN": 0.1, "LAK": 0.11, "HSE06": 0.09}}}, "the Ga 2p shift of the nearest metal to an H on metal at charge −1 (with two electrons trapped on metals), with the hole, in eV": {"values": 21, "how_many_of_those_are_of_a_form_that": {"is shallow in r²SCAN, and may ionise in a larger cell": 12, "lies over another that a wider search found at its site": 12, "is of a sort that in HSE06 is almost never as stable as charge +1, except in Ga-rich films with no In": 21, "leaves a lasting rearrangement of the film": 4, "relaxes to another structure in HSE06": 1}, "mean": {"r²SCAN": -0.17, "LAK": -0.18, "HSE06": -0.2}, "standard_deviation": {"r²SCAN": 0.31, "LAK": 0.32, "HSE06": 0.32}, "least": {"r²SCAN": -0.7, "LAK": -0.75, "HSE06": -0.73}, "most": {"r²SCAN": 0.34, "LAK": 0.28, "HSE06": 0.32}, "mean_by_the_atom's_neighbours,_or_for_a_hydroxyl's_H_by_its_O's": {"3 O and 1 H (11 values)": {"r²SCAN": 0.02, "LAK": 0.01, "HSE06": -0.01}, "4 O and 1 H (10 values)": {"r²SCAN": -0.38, "LAK": -0.39, "HSE06": -0.41}}}, "the In 3d shift of a metal with a share of the trapped electrons at charge −1 (with two electrons trapped on metals), with the hole, in eV": {"values": 26, "how_many_of_those_are_of_a_form_that": {"is shallow in r²SCAN, and may ionise in a larger cell": 13, "lies over another that a wider search found at its site": 11, "is of a sort that in HSE06 is almost never as stable as charge +1, except in Ga-rich films with no In": 26, "leaves a lasting rearrangement of the film": 6, "relaxes to another structure in HSE06": 1}, "mean": {"r²SCAN": -0.42, "LAK": -0.44, "HSE06": -0.47}, "standard_deviation": {"r²SCAN": 0.26, "LAK": 0.27, "HSE06": 0.27}, "least": {"r²SCAN": -0.74, "LAK": -0.75, "HSE06": -0.8}, "most": {"r²SCAN": 0.21, "LAK": 0.22, "HSE06": 0.22}, "mean_by_the_atom's_neighbours,_or_for_a_hydroxyl's_H_by_its_O's": {"3 O (6 values)": {"r²SCAN": -0.58, "LAK": -0.59, "HSE06": -0.64}, "4 O (14 values)": {"r²SCAN": -0.37, "LAK": -0.39, "HSE06": -0.41}, "5 O (3 values)": {"r²SCAN": -0.42, "LAK": -0.44, "HSE06": -0.49}}}, "the In 3d shift of the nearest metal to an H on metal at charge −1 (with two electrons trapped on metals), with the hole, in eV": {"values": 5, "how_many_of_those_are_of_a_form_that": {"is of a sort that in HSE06 is almost never as stable as charge +1, except in Ga-rich films with no In": 5, "lies over another that a wider search found at its site": 1}, "mean": {"r²SCAN": -0.08, "LAK": -0.09, "HSE06": -0.09}, "standard_deviation": {"r²SCAN": 0.29, "LAK": 0.31, "HSE06": 0.31}, "least": {"r²SCAN": -0.46, "LAK": -0.53, "HSE06": -0.49}, "most": {"r²SCAN": 0.28, "LAK": 0.25, "HSE06": 0.29}}, "the O 1s shift of the most changed O within 4 Å at charge +1, with the hole, in eV": {"values": 24, "how_many_of_those_are_of_a_form_that": {"leaves a lasting rearrangement of the film": 8}, "mean": {"r²SCAN": 0.14, "LAK": 0.15, "HSE06": 0.15}, "standard_deviation": {"r²SCAN": 0.34, "LAK": 0.36, "HSE06": 0.37}, "least": {"r²SCAN": -0.44, "LAK": -0.44, "HSE06": -0.45}, "most": {"r²SCAN": 0.85, "LAK": 0.88, "HSE06": 0.89}, "mean_by_the_atom's_neighbours,_or_for_a_hydroxyl's_H_by_its_O's": {"Ga2Zn (3 values)": {"r²SCAN": 0.24, "LAK": 0.26, "HSE06": 0.24}, "In2Ga (3 values)": {"r²SCAN": 0.07, "LAK": 0.08, "HSE06": 0.08}, "In2Ga2 (3 values)": {"r²SCAN": 0.04, "LAK": 0.05, "HSE06": 0.04}, "InGa2 (5 values)": {"r²SCAN": 0.35, "LAK": 0.37, "HSE06": 0.38}, "InGaZn (4 values)": {"r²SCAN": -0.17, "LAK": -0.16, "HSE06": -0.18}}}, "the O 1s shift of the most changed O within 4 Å at charge −1 (with two electrons trapped on metals), with the hole, in eV": {"values": 30, "how_many_of_those_are_of_a_form_that": {"is shallow in r²SCAN, and may ionise in a larger cell": 14, "lies over another that a wider search found at its site": 14, "is of a sort that in HSE06 is almost never as stable as charge +1, except in Ga-rich films with no In": 30, "leaves a lasting rearrangement of the film": 5, "relaxes to another structure in HSE06": 1}, "mean": {"r²SCAN": -0.3, "LAK": -0.32, "HSE06": -0.32}, "standard_deviation": {"r²SCAN": 0.51, "LAK": 0.53, "HSE06": 0.53}, "least": {"r²SCAN": -1.21, "LAK": -1.27, "HSE06": -1.24}, "most": {"r²SCAN": 0.83, "LAK": 0.83, "HSE06": 0.87}, "mean_by_the_atom's_neighbours,_or_for_a_hydroxyl's_H_by_its_O's": {"In2Ga (4 values)": {"r²SCAN": -0.35, "LAK": -0.35, "HSE06": -0.35}, "In2Ga2 (3 values)": {"r²SCAN": 0.32, "LAK": 0.3, "HSE06": 0.32}, "In2GaZn (6 values)": {"r²SCAN": -0.31, "LAK": -0.34, "HSE06": -0.33}, "InGa2 (3 values)": {"r²SCAN": -0.38, "LAK": -0.39, "HSE06": -0.39}, "InGaZn (3 values)": {"r²SCAN": -0.34, "LAK": -0.37, "HSE06": -0.38}}}, "the Zn 2p shift of the nearest metal to an H on metal at charge −1 (with two electrons trapped on metals), with the hole, in eV": {"values": 4, "how_many_of_those_are_of_a_form_that": {"is of a sort that in HSE06 is almost never as stable as charge +1, except in Ga-rich films with no In": 4, "is shallow in r²SCAN, and may ionise in a larger cell": 2, "lies over another that a wider search found at its site": 1, "leaves a lasting rearrangement of the film": 1}, "mean": {"r²SCAN": -0.03, "LAK": -0.06, "HSE06": -0.07}, "standard_deviation": {"r²SCAN": 0.39, "LAK": 0.38, "HSE06": 0.4}, "least": {"r²SCAN": -0.47, "LAK": -0.5, "HSE06": -0.53}, "most": {"r²SCAN": 0.31, "LAK": 0.29, "HSE06": 0.27}}, "the change from the perfect film in the mean initial-state shift of the O within 4 Å of the defect at charge +1, in eV": {"values": 24, "how_many_of_those_are_of_a_form_that": {"leaves a lasting rearrangement of the film": 8}, "mean": {"r²SCAN": 0.09}, "standard_deviation": {"r²SCAN": 0.13}, "least": {"r²SCAN": -0.11}, "most": {"r²SCAN": 0.39}}, "the change from the perfect film in the mean initial-state shift of the O within 4 Å of the defect at charge −1 (with two electrons trapped on metals), in eV": {"values": 30, "how_many_of_those_are_of_a_form_that": {"is shallow in r²SCAN, and may ionise in a larger cell": 14, "lies over another that a wider search found at its site": 14, "is of a sort that in HSE06 is almost never as stable as charge +1, except in Ga-rich films with no In": 30, "leaves a lasting rearrangement of the film": 5, "relaxes to another structure in HSE06": 1}, "mean": {"r²SCAN": -0.05}, "standard_deviation": {"r²SCAN": 0.1}, "least": {"r²SCAN": -0.21}, "most": {"r²SCAN": 0.12}}, "the change from the perfect film in the number of the cell's O with an initial-state shift of over +0.8 eV at charge +1": {"values": 24, "how_many_of_those_are_of_a_form_that": {"leaves a lasting rearrangement of the film": 8}, "mean": {"r²SCAN": 0.17}, "standard_deviation": {"r²SCAN": 0.92}, "least": {"r²SCAN": -2.0}, "most": {"r²SCAN": 2.0}}, "the change from the perfect film in the number of the cell's O with an initial-state shift of over +0.8 eV at charge −1 (with two electrons trapped on metals)": {"values": 30, "how_many_of_those_are_of_a_form_that": {"is shallow in r²SCAN, and may ionise in a larger cell": 14, "lies over another that a wider search found at its site": 14, "is of a sort that in HSE06 is almost never as stable as charge +1, except in Ga-rich films with no In": 30, "leaves a lasting rearrangement of the film": 5, "relaxes to another structure in HSE06": 1}, "mean": {"r²SCAN": -0.33}, "standard_deviation": {"r²SCAN": 1.24}, "least": {"r²SCAN": -3.0}, "most": {"r²SCAN": 2.0}}}